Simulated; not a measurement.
{"formula": "Hf2NiAs2", "space_group": "P6_3/mmc", "property": "relaxed structure and formation energy", "method": {"name": "r²SCAN", "program": "dft", "known_error": "On compounds other than oxides and halides in our tests, it missed measured formation enthalpies by 0.06 eV per atom and volumes by 1.6% on average. Its competing phases and elements may have used any of our builds. Put on one zero, their energies agreed within 0.13 meV per atom in nine of ten, but about one magnetic run in fifty ended in another state."}, "notes": ["A learned potential took the relaxation's first steps, and DFT finished it. No distortion of lower symmetry was looked for, except any that an order of spins or orbitals brings, so the crystal may be unstable against one.", "The values with spin–orbit coupling rest on a further run, with no atom moved. All the others leave it out.", "The hull is built from a list of measured and predicted phases of these elements, in the same method. Most of those were relaxed by a learned potential and then loosely by DFT, which in a few left the potential's cell as it was.", "In our tests the cohesive energies of 22 transition metals missed by 0.4 eV per atom on average, and a compound carries its elements' errors in proportion.", "The states at the Fermi level are averaged over about 0.1 eV.", "A label such as As1 counts that element's sites, in the structure's order.", "The formation energy is relative to hcp Hf, ferromagnetic fcc Ni and black As (not its usual form).", "Our list of phases has no other structure of this formula, so none was compared."], "structure": {"cell": {"a": 3.889, "c": 12.98}, "sites": [["Hf", "4f", "1/3", "2/3", 0.6124], ["Ni", "2b", 0, 0, 0.25], ["As", "2a", 0, 0, 0], ["As", "2c", "1/3", "2/3", 0.25]], "relaxed_in": "r²SCAN", "before_relaxation": {"source": "a calculated one from the Open Quantum Materials Database", "space_group": "P6_3/mmc", "cell": {"a": 3.931, "c": 12.886}, "sites": [["Hf", "4f", "1/3", "2/3", 0.612], ["Ni", "2b", 0, 0, 0.25], ["As", "2a", 0, 0, 0], ["As", "2c", "1/3", "2/3", 0.25]]}}, "values": {"formation_energy_eV_per_atom": -0.97, "energy_above_hull_meV_per_atom": 11, "cohesive_energy_eV_per_atom": 5.59, "band_gap_eV": 0.0, "states_at_fermi_level_per_eV_per_atom": 0.13, "unenhanced_sommerfeld_coefficient_mJ_per_K2_per_mol_of_atoms": 0.3, "density_g_per_cm3": 11.05, "volume_Å3_per_atom": 17.0, "magnetic_order": "none", "formation_energy_with_spin_orbit_eV_per_atom": -0.968, "band_gap_with_spin_orbit_eV": 0.0, "states_at_fermi_level_with_spin_orbit_per_eV_per_atom": 0.11, "dimensions_of_bonding": 3, "is_polar": false, "nearest_neighbours_Å": {"Ni–As": 2.25, "Hf–As": 2.68}, "neighbours": {"Hf": "6 As (3 at 2.68 and 3 at 2.87 Å), 3 Ni at 2.87 Å and 4 Hf (1 at 3.57 and 3 at 3.68 Å) [HfAs₆ octahedron, angles 85 to 93°]", "Ni": "3 As at 2.25 Å and 6 Hf at 2.87 Å [NiAs₃ trigonal plane]", "As1": "6 Hf at 2.68 Å", "As2": "3 Ni at 2.25 Å and 6 Hf at 2.87 Å"}, "shortest_distances_of_other_pairs_Å": {"Ni–Ni": 3.89}, "lowest_mixture_of_other_formulas": [{"formula": "HfNiAs", "space_group": "P6_3/mmc", "share_of_atoms": 0.6, "formation_energy_eV_per_atom": -0.868, "structure_is_from": "Alexandria"}, {"formula": "HfAs", "space_group": "P6_3/mmc", "share_of_atoms": 0.4, "formation_energy_eV_per_atom": -1.151, "structure_is_from": "the Materials Project"}], "energy_above_that_mixture_meV_per_atom": 11}, "notes_on_the_results": {"notes": ["Through its 6 As, Hf shares a face with 1 Hf, edges with 9 Hf and 3 Ni, and corners with 9 Hf (Hf–As–Hf 134 to 180°) and 3 Ni. Through its 3 As, Ni shares edges with 6 Hf, and corners with 6 Hf and 6 Ni (Ni–As–Ni 120°).", "The relaxed crystal is itself among the listed phases, one built by analogy with a form of Zr₂NiAs₂.", "No lower state came from starting with parallel spins.", "It has no gap, as the valence and conduction bands overlap, by at least 0.54 eV.", "With spin–orbit coupling it has no gap, as the valence and conduction bands overlap by at least 0.40 eV. Without it there is none, as they overlap by at least 0.54 eV. The two overlaps come from different k-points, so a change in them needn't all be the coupling's."]}, "run_times": {"relaxation_and_ground_state": ["The learned potential PET-OMat, first guess at the structure, which DFT may not use (10 atoms): 10 s on 4 vCPUs (AMD EPYC).", "r²SCAN single point, 5 runs (10 atoms): from 10 s (243 k-points, light settings) to 21 s (676 k-points) on 4 vCPUs (AMD EPYC), summing to 83 s.", "r²SCAN relaxation (10 atoms, 300 k-points, 5 steps): 10 s on 16 vCPUs (AMD EPYC).", "r²SCAN single point with band energies, 2 runs (10 atoms, 300 k-points): 10 s (bands at 123 k-points) and 17 s (bands at 360 k-points) on 16 vCPUs (AMD EPYC).", "r²SCAN single point with band energies, 2 runs (10 atoms, 300 k-points): 15 s (bands at 31 k-points) and 21 s (bands at 26 k-points) on 4 vCPUs (AMD EPYC).", "r²SCAN single point with density of states (10 atoms, 192 k-points, 1,536-point k-mesh for the density of states): 30 s on 4 vCPUs (AMD EPYC).", "r²SCAN+SOC single point with density of states (10 atoms, 192 k-points, 1,536-point k-mesh for the density of states): 33 s on 16 vCPUs (AMD EPYC).", "r²SCAN+SOC single point with band energies (10 atoms, 192 k-points, bands at 12 k-points): 14 s on 16 vCPUs (AMD EPYC).", "Together these used 33 vCPU-minutes."]}}